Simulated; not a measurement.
{"formula": "Li4SnRuO6", "space_group": "C2", "property": "band gap", "method": {"name": "HSE06, without phonons or spin–orbit coupling", "program": "dft", "known_error": "In our one test on a magnet of a 4d or 5d metal HSE06's gap was about 2 eV wider than the measured one, and in 44 magnetic insulators of 3d metals it missed by 0.7 eV on average."}, "notes": ["The least direct gap is taken within one spin.", "HSE06's band edges were sought on its k-mesh, at points where the ground state's bands lie at or near their edges, and where its own levels pointed to a narrower gap. So a place that symmetry doesn't fix is usually taken from those bands, and is only rough.", "Spin–orbit coupling, which is left out, may change this gap.", "Coordinates of k are in the reciprocal axes of the conventional cell.", "The remaining notes are on the crystal's structure and ground state.", "The magnetic orders were compared without spin–orbit coupling, which is strong on Ru, and can change which is lowest.", "r²SCAN can choose the wrong magnetic order, or give one to a crystal that really has none."], "caution": "Some of these results are doubtful; see the notes after them.", "values": {"band_gap_eV": 2.03, "gap_type": "indirect", "valence_top_at": "near k = (0.25, 0.99, −0.11)", "conduction_bottom_at": "zone-boundary point k = (0, 1, 0)", "least_direct_gap_eV": 2.07, "least_direct_gap_at": "zone-boundary point k = (0, 1, 0)", "band_gap_with_spin_orbit_eV": null}, "structure": {"cell": {"a": 5.244, "b": 9.032, "c": 5.148, "beta": 109.78}, "sites": [["Li", "2a", 0, 0, 0], ["Li", "2a", 0, 0.3172, 0], ["Li", "2a", 0, 0.687, 0], ["Li", "2b", 0, 0.167, 0.5], ["Sn", "2b", 0, 0.4985, 0.5], ["Ru", "2b", 0, 0.8337, 0.5], ["O", "4c", 0.2275, 0.6692, 0.7364], ["O", "4c", 0.2445, 0.8383, 0.2653], ["O", "4c", 0.2441, 0.9862, 0.7314]], "relaxed_in": "r²SCAN", "starting_structure": "a calculated one from the Open Quantum Materials Database"}, "ground_state": {"method": "r²SCAN", "program": "dft", "energy_above_hull_meV_per_atom": 20, "band_gap_eV": 0.5, "band_gap_with_spin_orbit_eV": 0.47, "magnetic_order": "ferromagnetic", "kind_of_order_is_decided_in_this_method": false}, "notes_on_the_results": {"notes": ["Both edges belong to the minority spin.", "HSE06 can hold up moments and open a false gap in a compound of a 4d or 5d metal that is really a metal, as many ruthenates and molybdates are.", "HSE06 with spin–orbit coupling isn't set up here for magnets. The change that the coupling makes in r²SCAN would leave a gap of 2.01 eV, but what it does to this partly filled shell there needn't hold in HSE06.", "The remaining notes are on the crystal's structure and ground state.", "The magnetic order is undecided, since an order that lay near or below parallel spins in rougher runs has no final run on this structure.", "A distortion to a lower symmetry strains the crystal by up to 0.8% and shifts atoms by up to 0.05 Å, which is averaged out in the structure that is given."]}, "run_times": {"this_property": ["HSE06 single point with band energies (12 atoms, 4×4×4 k-mesh, bands at 7 k-points, spin-polarised): 51 s on 16 vCPUs (Intel Xeon)."]}}